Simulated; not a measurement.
{"formula": "NaAgAlF6", "space_group": "P4_2nm", "property": "relaxed structure and formation energy", "method": {"name": "r²SCAN", "program": "dft", "known_error": "On oxides and halides in our tests, it missed measured formation enthalpies by 0.07 eV per atom and volumes by 1% on average. Its competing phases and elements may have used any of our builds. Put on one zero, their energies agreed within 0.13 meV per atom in nine of ten, but about one magnetic run in fifty ended in another state."}, "notes": ["A learned potential took the relaxation's first steps, and DFT finished it. No distortion of lower symmetry was looked for, except any that an order of spins or orbitals brings, so the crystal may be unstable against one.", "The hull is built from a list of measured and predicted phases of these elements, in the same method. Most of those were relaxed by a learned potential and then loosely by DFT, which in a few left the potential's cell as it was.", "In our tests the cohesive energies of 22 transition metals missed by 0.4 eV per atom on average, and a compound carries its elements' errors in proportion.", "A label such as F1 counts that element's sites, in the structure's order.", "The formation energy is relative to bcc Na, fcc Ag, fcc Al and F₂ molecules.", "Our list of phases has no other structure of this formula, so none was compared.", "Its gap is called direct or indirect in the zone of the magnetic cell, which is twice as large as the crystal's primitive cell and folds its bands.", "r²SCAN can choose the wrong magnetic order, or give one to a crystal that really has none."], "caution": "Some of these results are doubtful; see the notes after them.", "structure": {"cell": {"a": 4.776, "c": 9.778}, "sites": [["Na", "2a", 0, 0, 0], ["Ag", "2a", 0, 0, 0.3246], ["Al", "2a", 0, 0, 0.6609], ["F", "4c", 0.1825, 0.1825, 0.5282], ["F", "4c", 0.1878, 0.1878, 0.8049], ["F", "4c", 0.2367, 0.2367, 0.1651]], "relaxed_in": "r²SCAN", "before_relaxation": {"source": "a calculated one from the Alexandria database", "space_group": "P4_2nm", "cell": {"a": 4.916, "c": 9.794}, "sites": [["Na", "2a", 0, 0, 0], ["Ag", "2a", 0, 0, 0.3267], ["Al", "2a", 0, 0, 0.6637], ["F", "4c", 0.1789, 0.1789, 0.5264], ["F", "4c", 0.1798, 0.1798, 0.803], ["F", "4c", 0.2358, 0.2358, 0.1646]]}}, "values": {"formation_energy_eV_per_atom": -2.8, "energy_above_hull_meV_per_atom": 52, "cohesive_energy_eV_per_atom": 4.22, "band_gap_eV": 0.67, "gap_is_direct": true, "least_direct_gap_eV": 0.67, "density_g_per_cm3": 4.05, "volume_Å3_per_atom": 12.39, "magnetic_order": "antiferromagnetic", "kind_of_order_is_decided_in_this_method": true, "net_moment_μB_per_formula_unit": 0.0, "dimensions_of_bonding": 3, "is_polar": true, "nearest_neighbours_Å": {"Al–F": 1.78, "Ag–F": 2.12, "Na–F": 2.16}, "neighbours": {"Na": "6 F (2 at 2.16, 2 at 2.27 and 2 at 2.29 Å) [NaF₆ octahedron, angles 67 to 102°]", "Ag": "6 F (2 at 2.12, 2 at 2.23 and 2 at 2.34 Å) [AgF₆ octahedron, uneven bonds, angles 64 to 103°]", "Al": "6 F (2 at 1.78, 2 at 1.79 and 2 at 1.89 Å) [AlF₆ octahedron, angles 84 to 94°]", "F1": "1 Al at 1.79 Å, 1 Na at 2.16 Å and 1 Ag at 2.34 Å", "F2": "1 Al at 1.89 Å, 1 Ag at 2.12 Å and 1 Na at 2.29 Å", "F3": "1 Al at 1.78 Å, 1 Ag at 2.23 Å and 1 Na at 2.27 Å"}, "shortest_distances_of_other_pairs_Å": {"Na–Ag": 3.17, "Ag–Al": 3.29, "Na–Al": 3.32}, "lowest_mixture_of_other_formulas": [{"formula": "Na5Al3F14", "space_group": "P4/mnc", "share_of_atoms": 0.489, "formation_energy_eV_per_atom": -3.521, "structure_is_from": "the Materials Project"}, {"formula": "AgF2", "space_group": "Pbca", "share_of_atoms": 0.333, "formation_energy_eV_per_atom": -1.328, "structure_is_from": "the Materials Project"}, {"formula": "AlF3", "space_group": "R-3c", "share_of_atoms": 0.178, "formation_energy_eV_per_atom": -3.87, "structure_is_from": "the Materials Project"}], "energy_above_that_mixture_meV_per_atom": 52}, "notes_on_the_results": {"notes": ["Through its 6 F, Na shares edges with 1 Ag and 1 Al, and corners with 4 Ag and 4 Al. Through its 6 F, Ag shares edges with 1 Na and 1 Al, and corners with 4 Na and 4 Al. Through its 6 F, Al shares edges with 1 Na and 1 Ag, and corners with 4 Na and 4 Ag.", "Without a U, the gap in r²SCAN of a compound with moments on an open d shell can be several times too narrow."]}, "run_times": {"relaxation_and_ground_state": ["The learned potential PET-MAD, first guess at the structure, which DFT may not use (18 atoms): 11 s on 4 vCPUs (Intel Xeon).", "r²SCAN single point, 6 runs: from 11 s (18 atoms, 64 k-points, light settings) to 28 s (18 atoms, 75 k-points, spin-polarised) on 4 vCPUs (Intel Xeon), summing to 2.1 min.", "r²SCAN single point, 7 runs (spin-polarised): from 11 s (36 atoms, 32 k-points, light settings) to 45 s (36 atoms, 96 k-points) on 16 vCPUs (Intel Xeon), summing to 2.3 min.", "r²SCAN relaxation (18 atoms, 72 k-points, spin-polarised, 6 steps): 20 s on 16 vCPUs (Intel Xeon).", "r²SCAN single point with band energies, 2 runs (36 atoms, 96 k-points, spin-polarised): 1.8 min (bands at 32 k-points) and 2.8 min (bands at 121 k-points) on 16 vCPUs (Intel Xeon).", "Together these used 2.1 vCPU-hours."]}}